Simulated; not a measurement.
{"formula": "Y2Ga3", "space_group": "Cmcm", "property": "electric field gradients and quadrupole couplings", "method": {"name": "r²SCAN", "program": "dft", "known_error": "In our tests on 74 crystals, none a known magnet or with a U, 83 quadrupole couplings lay typically 10% from the measured ones, but small ones can be far off, and in four salts with nearly degenerate d orbitals Fe's Mössbauer splittings were mostly 1.6 to 3 times too large."}, "notes": ["The gradients are for atoms at rest. Vzz is the tensor's principal value of largest size. A coupling is the size of eQVzz/h, for the isotope's tabulated quadrupole moment Q (Stone, IAEA, INDC(NDS)-0833, 2021). A site's number counts its element's sites in the structure's order.", "The gradients are those of the magnetic state, whose order, uneven filling of the orbitals or slight distortion can give a site a gradient or an asymmetry that the structure's symmetry forbids. Where it makes a site's atoms differ, the largest is given. An NQR line leaves out the hyperfine field of that order, which would split it."], "caution": "Some of these results are doubtful; see the notes after them.", "structure": {"cell": {"a": 4.208, "b": 25.459, "c": 4.127}, "sites": [["Y", "4c", 0, 0.0726, 0.25], ["Y", "4c", 0, 0.7965, 0.25], ["Ga", "4c", 0, 0.3811, 0.25], ["Ga", "4c", 0, 0.4761, 0.25], ["Ga", "4c", 0, 0.6746, 0.25]], "relaxed_in": "r²SCAN", "starting_structure": "a calculated one, made by putting other elements into a structure from the Materials Project or the Crystallography Open Database and relaxing it with the learned potential PET-OMat"}, "values": {"sites": {"Y1": {"Vzz_1e21_V_per_m2": 1.78, "asymmetry": 0.36}, "Y2": {"Vzz_1e21_V_per_m2": 1.33, "asymmetry": 0.2}, "Ga1": {"Vzz_1e21_V_per_m2": 1.53, "asymmetry": 0.65, "Vzz_axis": "along c", "isotope": "69Ga", "quadrupole_coupling_size_MHz": 6.31, "highest_NQR_line_MHz": 3.37}, "Ga2": {"Vzz_1e21_V_per_m2": 2.47, "asymmetry": 0.34, "Vzz_axis": "along a", "isotope": "69Ga", "quadrupole_coupling_size_MHz": 10.2, "highest_NQR_line_MHz": 5.19}, "Ga3": {"Vzz_1e21_V_per_m2": -0.86, "asymmetry": 0.0, "Vzz_axis": "along a", "isotope": "69Ga", "quadrupole_coupling_size_MHz": 3.56, "highest_NQR_line_MHz": 1.78}}}, "ground_state": {"method": "r²SCAN", "program": "dft", "energy_above_hull_meV_per_atom": 0, "magnetic_order": "ferromagnetic", "kind_of_order_is_decided_in_this_method": false}, "notes_on_the_results": {"notes": ["By Löwdin's projections, Ga1's p orbital along the axis of Vzz holds 0.77 electrons, and the two across it 0.85 each on average; Ga2's p orbital along the axis of Vzz holds 0.87 electrons, and the two across it 0.80 each on average; Ga3's p orbital along the axis of Vzz holds 0.91 electrons, and the two across it 0.83 each on average. These counts move charge from anions to cations, so they compare only between sites with like neighbours, and to about 0.03 electron. In our tests an imbalance of under 0.2 electron followed the gradient poorly.", "At Y1 and Y2, a coarser mesh of k-points may change the gradient by up to a quarter, or by 0.04 × 10²¹ V/m² where it is small.", "The remaining notes are on the crystal's structure and ground state.", "The magnetic order is undecided, since a rougher run with opposed spins, which are slight within the atomic spheres, ended near or below parallel spins and wasn't followed up. DFT often gives a metal weak moments that the real one lacks, so this one's may not be real."]}, "run_times": {"this_property": ["r²SCAN single point with electric field gradients, 2 runs (10 atoms, spin-polarised): 65 s (864 k-points) and 1.8 min (1,760 k-points) on 16 vCPUs (AMD EPYC).", "r²SCAN single point (10 atoms, 384 k-points, spin-polarised): 40 s on 16 vCPUs (AMD EPYC).", "Together these used 57 vCPU-minutes."]}}